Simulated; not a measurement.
{"formula": "Ti2GaN", "space_group": "P6_3/mmc", "property": "the elastic constants, and the bulk, shear and Young's moduli, in a hybrid", "method": {"name": "small strains in a hybrid, starting from the crystal as relaxed in HSEsol", "program": "dft", "run_in": "HSEsol", "as_run": ["The DFT code strained the relaxed crystal in HSEsol. Its stresses are corrected for a coarse k-mesh by runs of r²SCAN. r²SCAN has next to no gap there, so a second coarse mesh checks that correction."], "in_general": "The crystal is strained slightly along each independent direction, in the hybrid that relaxed it and its own magnetic order. Each cell's atoms are relaxed on a coarse k-mesh, and r²SCAN's change of stress on a fine one corrects for that, except in a magnetic or correlated insulator, or where a strain nearly closes r²SCAN's gap. The moduli are Hill's means at 0 K. The DFT code relaxes the crystal and each strained cell's atoms, and gives the stresses. Our own scripts combine them and fit the constants.", "caveats": ["Those differ slightly, which adds to the error of any difference between the runs, and can by itself fail a check."]}, "structure": {"cell": {"a": 2.957, "c": 13.178}, "sites": [["Ti", "4f", "1/3", "2/3", 0.5863], ["Ga", "2c", "1/3", "2/3", 0.25], ["N", "2a", 0, 0, 0]], "relaxed_in": "HSEsol", "starting_structure": "a calculated one from the Materials Project"}, "values": {"bulk_modulus_in_GPa": 189, "shear_modulus_in_GPa": 133, "Young's_modulus_in_GPa": 323}, "notes_on_the_results": {"notes": ["The DFT code strained the relaxed crystal in HSEsol. Its stresses are corrected for a coarse k-mesh by runs of r²SCAN. r²SCAN has next to no gap there, so a second coarse mesh checks that correction.", "Elastic constants in GPa (atoms relaxed under strains of about 2%, x along a and y in the plane of a and b): C₁₁ = 367, C₁₂ = 91.8, C₁₃ = 114, C₃₃ = 332, C₄₄ = 139.", "A polycrystal, by Hill's mean: bulk modulus 189 GPa, shear modulus 133 GPa, Young's modulus 323 GPa, Poisson's ratio 0.22.", "With 300 k-points on the coarse mesh in place of 162, the bulk and shear moduli are 189 and 132 GPa, and single strains' stiffnesses move by up to 2%.", "Held at HSEsol's lattice and not its own, and with its atoms relaxed, r²SCAN gives a bulk modulus of 198 GPa and a shear modulus of 132 GPa."], "on_the_method": {"caveats": ["With 300 k-points on the coarse mesh in place of 162, the bulk and shear moduli are 189 and 132 GPa, and single strains' stiffnesses move by up to 2%."]}}, "run_times": {"this_calculation": ["r²SCAN relaxation in a fixed cell for the elastic constants, 5 runs (8 atoms, 3,174 k-points): from 14 s (3 steps) to 2.5 min (5 steps) on 16 vCPUs, summing to 4.6 min.", "HSEsol relaxation in a fixed cell for the elastic constants, 4 runs (8 atoms, 162 k-points): from 64 s (3 steps) to 3.5 min (5 steps) on 16 vCPUs, summing to 8.3 min.", "r²SCAN single point for the elastic constants, 8 runs (8 atoms): from 3 s (162 k-points) to 9 s (300 k-points) on 4 vCPUs (AMD EPYC), summing to 46 s.", "r²SCAN single point for the elastic constants, 2 runs (8 atoms, 3,174 k-points): 16 to 17 s each on 4 vCPUs (AMD EPYC).", "r²SCAN single point for the elastic constants, 2 runs (8 atoms, 3,174 k-points): 18 to 19 s each on 16 vCPUs (AMD EPYC).", "HSEsol single point for the elastic constants, 4 runs (8 atoms, 300 k-points): 32 to 76 s each on 16 vCPUs (AMD EPYC), summing to 3.6 min.", "Together these used 4.7 vCPU-hours."]}}